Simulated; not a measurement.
{"series": "Permittivity and gap: perovskite SrZrO₃, as a (001) film under biaxial strain", "what_changes": "the strain", "about": "These values are gathered from the members' own records, and the series may have further members that aren't given here. A pair of members is compared in the methods that have both. The methods disagree on it if two put it in opposite orders, each by more than any stated margin, and it's otherwise too close to tell if one is within that margin. Signs are counted likewise. A percentage is null where the mean size is within the margin. Agreement between methods doesn't show that they're right.", "quantities": [{"quantity": "1000 over the static permittivity normal to the film", "methods_and_checks": ["DFT in VASP at 0 K, in small ordered cells, from structures that the learned potential PET-MAD proposed. Each functional has its own relaxations. A ferroelectric cell's permittivity is that of one frozen domain. So a dopant or strain that makes it more polar can lower it here, and yet raise it at room temperature, by bringing the Curie point nearer. No such permittivity has a check against measurements. Of the checks against measurements that bear on such cells, r²SCAN+rVV10 passed 2 and missed 1, as the members' records say."], "members": [{"member": "−3%", "r²SCAN+rVV10": 18.3, "PBEsol": 17.3, "LDA": 20.2}, {"member": "−2%", "r²SCAN+rVV10": 24.3, "PBEsol": 22.2, "LDA": 25.4}, {"member": "−1%", "r²SCAN+rVV10": 27.3, "PBEsol": 25.3, "LDA": 28.9}, {"member": "0%", "r²SCAN+rVV10": 29.8, "PBEsol": 27.9, "LDA": 31.3}, {"member": "+1%", "r²SCAN+rVV10": 29.7, "PBEsol": 27.1, "LDA": 30.2}, {"member": "+2%", "r²SCAN+rVV10": 31.3, "PBEsol": 28.9, "LDA": 32.5}, {"member": "+3%", "r²SCAN+rVV10": 32.3, "PBEsol": 29.6, "LDA": 33.7}], "agreement": {"margin": 0.4, "all methods": {"on_each_member's_sign": {"agree": 7, "disagree": 0}, "on_each_pair's_order": {"agree": 20, "disagree": 0, "too_close_to_tell": 1}}, "PBEsol against r²SCAN+rVV10": {"on_each_member's_sign": {"agree": 7, "disagree": 0}, "on_each_pair's_order": {"agree": 20, "disagree": 0, "too_close_to_tell": 1}, "mean_difference": -2.1, "mean_absolute_difference_as_percent_of_the_mean_size": 7.6, "mean_absolute_difference_in_changes_between_members_as_percent_of_their_mean_size": 11.8}, "LDA against r²SCAN+rVV10": {"on_each_member's_sign": {"agree": 7, "disagree": 0}, "on_each_pair's_order": {"agree": 20, "disagree": 0, "too_close_to_tell": 1}, "mean_difference": 1.31, "mean_absolute_difference_as_percent_of_the_mean_size": 4.8, "mean_absolute_difference_in_changes_between_members_as_percent_of_their_mean_size": 9.4}}}, {"quantity": "1000 over the mean static permittivity", "methods_and_checks": ["DFT in VASP at 0 K, in small ordered cells, from structures that the learned potential PET-MAD proposed. Each functional has its own relaxations. A ferroelectric cell's permittivity is that of one frozen domain. So a dopant or strain that makes it more polar can lower it here, and yet raise it at room temperature, by bringing the Curie point nearer. No such permittivity has a check against measurements. Of the checks against measurements that bear on such cells, r²SCAN+rVV10 passed 2 and missed 1, as the members' records say."], "members": [{"member": "−3%", "r²SCAN+rVV10": 27.0, "PBEsol": 26.2, "LDA": 29.5}, {"member": "−2%", "r²SCAN+rVV10": 31.0, "PBEsol": 28.8, "LDA": 32.1}, {"member": "−1%", "r²SCAN+rVV10": 30.8, "PBEsol": 28.5, "LDA": 32.0}, {"member": "0%", "r²SCAN+rVV10": 28.9, "PBEsol": 26.7, "LDA": 29.9}, {"member": "+1%", "r²SCAN+rVV10": 27.0, "PBEsol": 24.9, "LDA": 28.7}, {"member": "+2%", "r²SCAN+rVV10": 23.0, "PBEsol": 21.0, "LDA": 25.2}, {"member": "+3%", "r²SCAN+rVV10": 16.6, "PBEsol": 14.3, "LDA": 19.2}], "agreement": {"margin": 0.4, "all methods": {"on_each_member's_sign": {"agree": 7, "disagree": 0}, "on_each_pair's_order": {"agree": 18, "disagree": 0, "too_close_to_tell": 3}}, "PBEsol against r²SCAN+rVV10": {"on_each_member's_sign": {"agree": 7, "disagree": 0}, "on_each_pair's_order": {"agree": 19, "disagree": 0, "too_close_to_tell": 2}, "mean_difference": -1.99, "mean_absolute_difference_as_percent_of_the_mean_size": 7.5, "mean_absolute_difference_in_changes_between_members_as_percent_of_their_mean_size": 8.6}, "LDA against r²SCAN+rVV10": {"on_each_member's_sign": {"agree": 7, "disagree": 0}, "on_each_pair's_order": {"agree": 18, "disagree": 0, "too_close_to_tell": 3}, "mean_difference": 1.76, "mean_absolute_difference_as_percent_of_the_mean_size": 6.7, "mean_absolute_difference_in_changes_between_members_as_percent_of_their_mean_size": 14.2}}}, {"quantity": "the permittivity between fields of ±1 MV/cm normal to the film", "methods_and_checks": ["DFT in VASP at 0 K, in small ordered cells, from structures that the learned potential PET-MAD proposed. Each functional has its own relaxations. For such cells it has no check against measurements."], "members": [{"member": "−3%", "r²SCAN+rVV10": 54.3, "PBEsol": 58.5, "LDA": 48.3}, {"member": "−2%", "r²SCAN+rVV10": 41.2, "PBEsol": 45.3, "LDA": 39.0}, {"member": "−1%", "r²SCAN+rVV10": 36.4, "PBEsol": 39.6, "LDA": 34.5}, {"member": "0%", "r²SCAN+rVV10": 33.7, "PBEsol": 36.0, "LDA": 32.0}, {"member": "+1%", "r²SCAN+rVV10": 33.6, "PBEsol": 36.8, "LDA": 32.6}, {"member": "+2%", "r²SCAN+rVV10": 32.0, "PBEsol": 34.6, "LDA": 30.7}, {"member": "+3%", "r²SCAN+rVV10": 30.9, "PBEsol": 33.8, "LDA": 29.7}], "agreement": {"margin": 1.4, "all methods": {"on_each_member's_sign": {"agree": 7, "disagree": 0}, "on_each_pair's_order": {"agree": 18, "disagree": 0, "too_close_to_tell": 3}}, "PBEsol against r²SCAN+rVV10": {"on_each_member's_sign": {"agree": 7, "disagree": 0}, "on_each_pair's_order": {"agree": 18, "disagree": 0, "too_close_to_tell": 3}, "mean_difference": 3.21, "mean_absolute_difference_as_percent_of_the_mean_size": 8.6, "mean_absolute_difference_in_changes_between_members_as_percent_of_their_mean_size": 9.8}, "LDA against r²SCAN+rVV10": {"on_each_member's_sign": {"agree": 7, "disagree": 0}, "on_each_pair's_order": {"agree": 18, "disagree": 0, "too_close_to_tell": 3}, "mean_difference": -2.19, "mean_absolute_difference_as_percent_of_the_mean_size": 5.8, "mean_absolute_difference_in_changes_between_members_as_percent_of_their_mean_size": 19.3}}}, {"quantity": "the gap, in eV", "methods_and_checks": ["DFT in VASP at 0 K, in small ordered cells, from structures that the learned potential PET-MAD proposed. Each functional has its own relaxations, but for the hybrids and any G₀W₀, which are on the r²SCAN+rVV10 structures. Of the checks against measurements that bear on such cells, HSE06 passed 1 and missed none, as the members' records say."], "members": [{"member": "−3%", "r²SCAN+rVV10": 4.38, "PBEsol": 3.81, "LDA": 3.82, "HSE06": 5.44, "dielectric-dependent hybrid": 5.87}, {"member": "−2%", "r²SCAN+rVV10": 4.35, "PBEsol": 3.81, "LDA": 3.83, "HSE06": 5.42, "dielectric-dependent hybrid": 5.84}, {"member": "−1%", "r²SCAN+rVV10": 4.32, "PBEsol": 3.78, "LDA": 3.82, "HSE06": 5.39, "dielectric-dependent hybrid": 5.81}, {"member": "0%", "r²SCAN+rVV10": 4.29, "PBEsol": 3.76, "LDA": 3.8, "HSE06": 5.35, "dielectric-dependent hybrid": 5.77}, {"member": "+1%", "r²SCAN+rVV10": 4.27, "PBEsol": 3.73, "LDA": 3.77, "HSE06": 5.33, "dielectric-dependent hybrid": 5.75}, {"member": "+2%", "r²SCAN+rVV10": 4.18, "PBEsol": 3.65, "LDA": 3.69, "HSE06": 5.24, "dielectric-dependent hybrid": 5.66}, {"member": "+3%", "r²SCAN+rVV10": 4.07, "PBEsol": 3.55, "LDA": 3.58, "HSE06": 5.13, "dielectric-dependent hybrid": 5.55}], "agreement": {"margin": 0.02, "all methods": {"on_each_member's_sign": {"agree": 7, "disagree": 0}, "on_each_pair's_order": {"agree": 15, "disagree": 0, "too_close_to_tell": 6}}, "PBEsol against r²SCAN+rVV10": {"on_each_member's_sign": {"agree": 7, "disagree": 0}, "on_each_pair's_order": {"agree": 18, "disagree": 0, "too_close_to_tell": 3}, "mean_difference": -0.539, "mean_absolute_difference_as_percent_of_the_mean_size": 12.6, "mean_absolute_difference_in_changes_between_members_as_percent_of_their_mean_size": 13.6}, "LDA against r²SCAN+rVV10": {"on_each_member's_sign": {"agree": 7, "disagree": 0}, "on_each_pair's_order": {"agree": 15, "disagree": 0, "too_close_to_tell": 6}, "mean_difference": -0.507, "mean_absolute_difference_as_percent_of_the_mean_size": 11.9, "mean_absolute_difference_in_changes_between_members_as_percent_of_their_mean_size": 21.2}, "HSE06 against r²SCAN+rVV10": {"on_each_member's_sign": {"agree": 7, "disagree": 0}, "on_each_pair's_order": {"agree": 19, "disagree": 0, "too_close_to_tell": 2}, "mean_difference": 1.06, "mean_absolute_difference_as_percent_of_the_mean_size": 24.9, "mean_absolute_difference_in_changes_between_members_as_percent_of_their_mean_size": 3.8}, "dielectric-dependent hybrid against r²SCAN+rVV10": {"on_each_member's_sign": {"agree": 7, "disagree": 0}, "on_each_pair's_order": {"agree": 20, "disagree": 0, "too_close_to_tell": 1}, "mean_difference": 1.48, "mean_absolute_difference_as_percent_of_the_mean_size": 34.8, "mean_absolute_difference_in_changes_between_members_as_percent_of_their_mean_size": 4.5}}}]}